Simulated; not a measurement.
{"formula": "Fe10OF19", "space_group": "Amm2", "property": "band gap", "method": {"name": "HSE06, without phonons or spin–orbit coupling", "program": "dft", "known_error": "In our tests on 44 magnetic insulators of 3d metals, HSE06 missed the measured gap, mostly an edge of absorption, by 0.7 eV on average, and was usually too wide."}, "notes": ["Whether the gap is direct is left open, since the calculated cell is nearly 5 copies of a smaller one, whose bands it folds together.", "The remaining notes are on the crystal's structure and ground state.", "r²SCAN+U can choose the wrong magnetic order, or give one to a crystal that really has none."], "structure": {"cell": {"a": 3.255, "b": 33.456, "c": 6.652}, "sites": [["Fe", "2a", 0, 0, 0], ["Fe", "2b", 0.5, 0, 0.4568], ["Fe", "4d", 0, 0.0994, 0.494], ["Fe", "4d", 0, 0.2, 0.9953], ["Fe", "4e", 0.5, 0.0999, 0.9928], ["Fe", "4e", 0.5, 0.1997, 0.4949], ["O", "2a", 0, 0, 0.2974], ["F", "2a", 0, 0, 0.6838], ["F", "4d", 0, 0.099, 0.1956], ["F", "4d", 0, 0.1013, 0.7918], ["F", "4d", 0, 0.2001, 0.2946], ["F", "4d", 0, 0.1995, 0.696], ["F", "4e", 0.5, 0.0406, 0.9813], ["F", "4e", 0.5, 0.0585, 0.5014], ["F", "4e", 0.5, 0.1397, 0.4908], ["F", "4e", 0.5, 0.1597, 0.998], ["F", "4e", 0.5, 0.2405, 0.9952]], "relaxed_in": "r²SCAN+U (U = 2.5 eV on Fe)", "starting_structure": "a calculated one from the Materials Project"}, "values": {"band_gap_eV": 1.27, "gap_type": null, "least_direct_gap_eV": null, "sizes_of_the_largest_moments_within_atomic_spheres_μB": {"Fe": 4.01, "O": 0.28}}, "ground_state": {"method": "r²SCAN+U", "program": "dft", "energy_above_hull_meV_per_atom": 11, "band_gap_eV": 0.77, "magnetic_order": "ferrimagnetic"}, "run_times": {"this_property": ["HSE06 single point with band energies (30 atoms, 35 k-points, bands at 5 k-points, spin-polarised): 1.7 min on 32 vCPUs (AMD EPYC)."]}}